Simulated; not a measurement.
{"formula": "SmDy2YN4", "space_group": "P2/m", "property": "effective masses", "method": {"name": "r²SCAN without spin–orbit coupling or phonons, as the bare bands' conductivity masses, averaged over each edge's carriers at 300 K", "program": "Our DFT code and BoltzTraP2 26.3.1"}, "notes": ["A carrier's mass is the harmonic mean over directions.", "The distance to the next band is the least at one k-point, among the states within 0.1 eV of the edge.", "Real 4f levels, which are left out, can lie within the gap, and then take the place of a band edge.", "Coordinates of k are in the reciprocal axes of the conventional cell.", "The remaining notes are on the crystal's structure and ground state.", "Sm and Dy are calculated as trivalent, with their 4f electrons held in the core, so those moments and levels are left out. Their PAW files are pslibrary's, regenerated with an added f projector that was set by agreement with VASP.", "Sm's empty 4f level may really lie below the conduction band, and narrow the gap."], "caution": "Some of these results are doubtful; see the notes after them.", "structure": {"cell": {"a": 6.042, "b": 3.488, "c": 6.042, "beta": 109.47}, "sites": [["Sm", "1a", 0, 0, 0], ["Dy", "1f", 0, 0.5, 0.5], ["Dy", "1g", 0.5, 0, 0.5], ["Y", "1e", 0.5, 0.5, 0], ["N", "2m", 0.252, 0, 0.7473], ["N", "2n", 0.2547, 0.5, 0.2551]], "relaxed_in": "r²SCAN", "starting_structure": "a calculated one from the Alexandria database"}, "values": {"electron_mass_mₑ": 0.19, "electron_masses_by_direction_mₑ": {"along b": 0.18, "across that direction": 0.19}, "electron_density_of_states_mass_mₑ": 0.5, "effective_density_of_conduction_states_at_300_K_per_cm3": 8.8e+18, "conduction_bottom_at": "zone-boundary point k = (0.5, 0.5, −0.5)", "distance_to_the_next_conduction_band_eV": 0.0, "hole_mass_mₑ": 0.49, "hole_masses_by_direction_mₑ": {"along b": 0.46, "along [101]": 0.47, "along [10−1]": 0.55}, "hole_density_of_states_mass_mₑ": 1.0, "effective_density_of_valence_states_at_300_K_per_cm3": 2.6e+19, "valence_top_at": "Γ", "distance_to_the_next_valence_band_eV": 0.0}, "ground_state": {"method": "r²SCAN", "program": "our DFT code", "energy_above_hull_meV_per_atom": 10, "magnetic_order_without_4f_moments": "none"}, "notes_on_the_results": {"notes": ["The conduction band comes within 0.02 eV of its bottom at Γ too.", "Two bands meet at the valence top, to within 5 meV.", "The gap of these bands, 0.34 eV, is well under HSE06's, 0.83, so a light band's mass is probably too light.", "The remaining notes are on the crystal's structure and ground state.", "In r²SCAN, a gap as narrow as this crystal's is often half the real one, or less."], "on_the_method": {"known_error": "These bands' gap is far from HSE06's, which our tests don't cover, and a light band's mass can then be off by a factor of two or more."}}, "run_times": {"this_property": ["Our DFT code, r²SCAN single point with band energies (8 atoms, 225 k-points, bands at 126 k-points): 22 s on 4 vCPUs (Intel Xeon).", "Our DFT code, r²SCAN single point with band energies, 4 runs (8 atoms, 225 k-points): from 6 s (bands at 259 k-points) to 11 s (bands at 320 k-points) on 16 vCPUs (Intel Xeon), summing to 34 s.", "BoltzTraP2, band interpolation and Boltzmann transport (8 atoms, 7 bands, 632 irreducible k-points): 12 s on 4 vCPUs (AMD EPYC).", "Together these used 11 vCPU-minutes."]}}